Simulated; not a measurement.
{"formula": "ThBeSn", "space_group": "P6_3/mmc", "property": "plasma frequency and Fermi velocity", "method": {"name": "r²SCAN", "program": "The DFT code and BoltzTraP2 26.3.1", "known_error": "In our tests on 28 metals, its plasma frequencies missed the measured ones by 13% in the median and were mostly too high, most of all in the magnets Fe and FeSn, at 1.7 and 2.6 times the measured."}, "notes": ["BoltzTraP2 interpolated the bands from 768 irreducible k-points. The sums over the Fermi surface are at 300 K, without spin–orbit coupling. The plasma frequency is Drude's, unscreened. All electrons are taken to have one mean free path λ, which isn't calculated. Correlations that make electrons heavier are left out."], "structure": {"cell": {"a": 4.21, "c": 8.825}, "sites": [["Th", "2a", 0, 0, 0], ["Be", "2c", "1/3", "2/3", 0.25], ["Sn", "2d", "1/3", "2/3", 0.75]], "relaxed_in": "r²SCAN", "starting_structure": "a calculated one from the Alexandria database"}, "values": {"plasma_frequency_eV": 2.8, "rms_fermi_velocity_1e5_m_per_s": 6.13, "resistivity_times_mean_free_path_1e-16_ohm_m2": 39.3, "lowest_plasma_frequency_eV": 2.57, "highest_plasma_frequency_eV": 2.91, "resistivity_times_mean_free_path_along_best_axis_1e-16_ohm_m2": 36.4, "resistivity_times_mean_free_path_along_worst_axis_1e-16_ohm_m2": 46.6}, "ground_state": {"method": "r²SCAN", "program": "dft", "energy_above_hull_meV_per_atom": 0, "magnetic_order": "none"}, "notes_on_the_results": {"notes": ["The plasma frequency is 2.91 eV in the ab plane and 2.57 along c, with a root mean square of 2.80. On their own k-mesh, these sums have 0.18 states per eV and atom at the Fermi level.", "The resistivity times λ is 36.4 × 10⁻¹⁶ Ω m² in the ab plane and 46.6 along c, with a harmonic mean of 39.3."]}, "run_times": {"this_property": ["r²SCAN single point with band energies, 2 runs (6 atoms, 500 k-points): 5 s (bands at 64 k-points) and 6 s (bands at 150 k-points) on 4 vCPUs (AMD EPYC).", "r²SCAN single point with band energies, 5 runs (6 atoms, 500 k-points): from 6 s (bands at 320 k-points) to 13 s (bands at 768 k-points) on 16 vCPUs (Intel Xeon), summing to 43 s.", "BoltzTraP2, band interpolation and Boltzmann transport, 4 runs (6 atoms, 4 bands): from 5 s (64 irreducible k-points) to 11 s (768 irreducible k-points) on 4 vCPUs (AMD EPYC), summing to 27 s.", "Together these used 14 vCPU-minutes."]}}